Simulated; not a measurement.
{"formula": "RbPb", "space_group": "I4_1/acd", "property": "electric field gradients and quadrupole couplings", "method": {"name": "r²SCAN", "program": "dft", "known_error": "In our tests on 74 crystals, 83 quadrupole couplings of various elements lay typically 10% from the measured ones, and within 25% four times in five, though small ones can be far off."}, "notes": ["The gradients are for atoms at rest. Vzz is the tensor's principal value of largest size. A coupling is the size of eQVzz/h, for the isotope's tabulated quadrupole moment Q (Stone, IAEA, INDC(NDS)-0833, 2021). A site's number counts its element's sites in the structure's order.", "Spin–orbit coupling is left out, which can move the gradients at and beside Pb. In our tests it moved some heavy elements' by next to nothing, and Bi's in Bi₂Se₃ by over half.", "We haven't compared a gradient at Pb with measurement, so the known error doesn't cover it."], "caution": "The crystal's structure or ground state is in some doubt; see the notes after the results.", "values": {"sites": {"Rb1": {"Vzz_1e21_V_per_m2": -4.42, "asymmetry": 0.48, "Vzz_axis": "at 12° to its shortest bond (to Pb)", "isotope": "87Rb", "quadrupole_coupling_size_MHz": 14.3, "highest_NQR_line_MHz": 7.41}, "Rb2": {"Vzz_1e21_V_per_m2": 4.8, "asymmetry": 0.51, "Vzz_axis": "at right angles to c", "isotope": "87Rb", "quadrupole_coupling_size_MHz": 15.5, "highest_NQR_line_MHz": 8.08}, "Pb": {"Vzz_1e21_V_per_m2": 17.8, "asymmetry": 0.68}}}, "structure": {"origin_choice": 2, "cell": {"a": 12.009, "c": 19.638}, "sites": [["Rb", "16e", 0.1363, 0, 0.25], ["Rb", "16f", 0.1215, 0.3715, 0.125], ["Pb", "32g", 0.062, 0.1365, 0.4313]], "relaxed_in": "r²SCAN", "starting_structure": "a measured one from the Crystallography Open Database"}, "ground_state": {"method": "r²SCAN", "program": "dft", "energy_above_hull_meV_per_atom": 0, "magnetic_order": "none"}, "notes_on_the_results": {"notes": ["The remaining notes are on the crystal's structure and ground state.", "Spin–orbit coupling narrows the gap in r²SCAN little, if at all. In our tests on such compounds of Pb, Bi or Po, that gap was typically 20 to 30% narrower than HSE06's, which may itself be too wide."]}, "run_times": {"this_property": ["r²SCAN single point with electric field gradients (32 atoms, 3×3×3 k-mesh): 14 s on 16 vCPUs (AMD EPYC)."]}}